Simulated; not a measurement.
{"formula": "Ca2NbVO6", "space_group": "P-1", "property": "relaxed structure and formation energy", "method": {"name": "r²SCAN+U (U = 1 eV on V)", "program": "dft", "known_error": "On oxides and halides with a U in our tests, it missed measured formation enthalpies by 0.03 eV per atom and volumes by 1% on average. Its competing phases and elements may have used any of our builds. Put on one zero, their energies agreed within 0.13 meV per atom in nine of ten, but about one magnetic run in fifty ended in another state."}, "notes": ["A learned potential took the relaxation's first steps, and DFT finished it. No distortion of lower symmetry was looked for, except any that an order of spins or orbitals brings, so the crystal may be unstable against one.", "The hull is built from a list of measured and predicted phases of these elements, in the same method. Most of those were relaxed by a learned potential and then loosely by DFT, which in a few left the potential's cell as it was.", "The energies of the metals with a U, and of O₂, F₂ and Cl₂, each have a shift that is fitted to measured formation enthalpies.", "A label such as O1 counts that element's sites, in the structure's order.", "The formation energy is relative to fcc Ca, bcc Nb, V's fitted energy and O₂'s fitted energy.", "Its gap is called direct or indirect in the zone of the magnetic cell, which is twice as large as the crystal's primitive cell and folds its bands.", "In our tests on oxides, the gap in r²SCAN with a U missed measured ones by 0.5 eV on average, and was about as often too wide as too narrow.", "r²SCAN+U can choose the wrong magnetic order, or give one to a crystal that really has none.", "With a U, an order of the d orbitals can distort a crystal far more than it really does."], "caution": "Some of these results are doubtful; see the notes after them.", "structure": {"cell": {"a": 5.442, "b": 5.448, "c": 5.505, "alpha": 119.5, "beta": 119.34, "gamma": 90.31}, "sites": [["Ca", "2i", 0.2529, 0.733, 0.4871], ["Nb", "1a", 0, 0, 0], ["V", "1e", 0.5, 0.5, 0], ["O", "2i", 0.1954, 0.6938, 0.0004], ["O", "2i", 0.2606, 0.1562, 0.9167], ["O", "2i", 0.2939, 0.2917, 0.4913]], "relaxed_in": "r²SCAN+U (U = 1 eV on V)", "before_relaxation": {"source": "a calculated one from the Alexandria database", "space_group": "C2/m", "cell": {"a": 9.588, "b": 5.595, "c": 5.591, "beta": 125.42}, "sites": [["Ca", "4i", 0.2484, 0, 0.7295], ["Nb", "2a", 0, 0, 0], ["V", "2d", 0, 0.5, 0.5], ["O", "4i", 0.249, 0, 0.1498], ["O", "8j", 0.0544, 0.2491, 0.3017]]}}, "values": {"formation_energy_eV_per_atom": -3.15, "energy_above_hull_meV_per_atom": 17, "band_gap_eV": 0.74, "gap_is_direct": false, "least_direct_gap_eV": 0.84, "density_g_per_cm3": 4.54, "volume_Å3_per_atom": 11.71, "magnetic_order": "antiferromagnetic", "kind_of_order_is_decided_in_this_method": true, "net_moment_μB_per_formula_unit": 0.0, "dimensions_of_bonding": 3, "is_polar": false, "nearest_neighbours_Å": {"Nb–O": 1.97, "V–O": 1.97, "Ca–O": 2.33}, "neighbours": {"Ca": "12 O (5 at 2.33 to 2.44 and 7 at 2.77 to 3.19 Å) [distorted CaO₁₂ cuboctahedron]", "Nb": "6 O (2 at 1.97, 2 at 1.98 and 2 at 1.99 Å) [NbO₆ octahedron]", "V": "6 O (2 at 1.97, 2 at 1.99 and 2 at 2.04 Å) [VO₆ octahedron]", "O1": "1 V at 1.97 Å, 1 Nb at 1.98 Å (V–O–Nb 155°) and 2 Ca at 2.44 Å", "O2": "1 Nb at 1.99 Å, 1 V at 1.99 Å (Nb–O–V 150°) and 3 Ca (1 at 2.33, 1 at 2.77 and 1 at 2.89 Å)", "O3": "1 Nb at 1.97 Å, 1 V at 2.04 Å (Nb–O–V 159°) and 4 Ca (1 at 2.42, 1 at 2.43 and 2 at 3.04 Å)"}, "shortest_distances_of_other_pairs_Å": {"Ca–Nb": 3.29, "Ca–V": 3.29, "Ca–Ca": 3.71, "Nb–V": 3.84}, "lowest_mixture_of_other_formulas": [{"formula": "Ca4Nb2O9", "space_group": "P2_1/c", "share_of_atoms": 0.375, "formation_energy_eV_per_atom": -3.332, "structure_is_from": "the Materials Project"}, {"formula": "CaV2O4", "space_group": "P2_1/c", "share_of_atoms": 0.35, "formation_energy_eV_per_atom": -2.81, "structure_is_from": "the Materials Project"}, {"formula": "Ca2Nb2O7", "space_group": "P2_1", "share_of_atoms": 0.275, "formation_energy_eV_per_atom": -3.294, "structure_is_from": "the Materials Project"}], "energy_above_that_mixture_meV_per_atom": -11}, "notes_on_the_results": {"notes": ["The crystal's relaxation began in space group C2/m with 10 atoms in the primitive cell, and didn't keep that symmetry.", "Through its 12 O, Ca shares faces with 6 Ca, 4 Nb and 4 V, and corners with 12 Ca. Through its 6 O, Nb shares faces with 8 Ca, and corners with 6 V. Through its 6 O, V shares faces with 8 Ca, and corners with 6 Nb.", "The crystal lies 17 meV per atom above another structure of this formula, one from Alexandria in space group P2_1/c. That structure has a formation energy of −3.167 eV per atom and 11.6 Å³ per atom, and is listed with 20 atoms in its primitive cell. On its own mesh of k-points, that structure's gap is 1.1 eV in r²SCAN+U (a full calculation may find another magnetic order, and a gap that differs by about 1 eV).", "Occupations of the d shells' natural orbitals, out of 1 for each spin, with U = 1 eV on V: V, majority 0.97, 0.96, 0.28, 0.22, 0.15 and minority 0.23, 0.21, 0.11, 0.09 × 2.", "The electrons with a U may settle in several states, and this is the lowest that a search found in this cell. The orbitals with a U have less symmetry than the starting structure, and the atoms were free to follow."]}, "run_times": {"relaxation_and_ground_state": ["The learned potential PET-OMat, first guess at the structure, which DFT may not use (10 atoms): 14 s on 4 vCPUs (AMD EPYC).", "r²SCAN+U single point, 13 runs: from 8 s (10 atoms, 162 k-points, light settings) to 29 s (10 atoms, 80 k-points, spin-polarised) on 4 vCPUs (AMD EPYC), summing to 3.8 min.", "r²SCAN+U single point, 12 runs (spin-polarised): from 9 s (20 atoms, 81 k-points, light settings) to 67 s (20 atoms, 192 k-points) on 16 vCPUs (AMD EPYC), summing to 6.1 min.", "r²SCAN+U search for the lowest filling of the orbitals, 3 runs (spin-polarised, light settings): from 43 s to 73 s (both of those: 10 atoms, 3×3×3 k-mesh) on 4 vCPUs (AMD EPYC), summing to 2.7 min.", "r²SCAN+U relaxation, 4 runs (spin-polarised): from 15 s (10 atoms, 144 k-points, 6 steps) to 60 s (20 atoms, 90 k-points, 10 steps) on 16 vCPUs (AMD EPYC), summing to 2.7 min.", "r²SCAN+U single point with band energies, 2 runs (20 atoms, 192 k-points, spin-polarised): 43 s (bands at 59 k-points) and 72 s (bands at 274 k-points) on 16 vCPUs (AMD EPYC).", "Together these used 3.3 vCPU-hours."]}}